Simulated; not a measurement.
{"formula": "Ba2FeF6", "space_group": "Cmce", "property": "vacancy", "of": {"defect": "Fe vacancy", "charge": 0}, "method": {"name": "r²SCAN+U (U = 2.5 eV on Fe) supercell, relaxed in a fixed cell", "program": "dft", "known_error": ""}, "notes": ["It is in a ferromagnetic supercell of 72 atoms that repeats every 11.1 Å.", "With a U, the energy of elemental Fe has a shift that is fitted to measured formation enthalpies.", "In the compound the chemical potential of Fe is at most its element's, and wherever it is lower, the vacancy costs less by as much.", "Only the neutral defect was calculated, though in a crystal with a gap a charged one may cost less.", "The remaining notes are on the crystal's structure and ground state.", "In our tests on five chlorides and bromides, the gap in r²SCAN with a U was up to 1.5 eV too narrow. We have tested no fluoride, whose gap may be several eV too narrow.", "r²SCAN+U can choose the wrong magnetic order, or give one to a crystal that really has none."], "caution": "Some of these results are doubtful; see the notes after them.", "structure": {"cell": {"a": 17.39, "b": 6.111, "c": 6.108}, "sites": [["Ba", "8d", 0.3395, 0, 0], ["Fe", "4a", 0, 0, 0], ["F", "8e", 0.25, 0.2454, 0.25], ["F", "16g", 0.0793, 0.1616, 0.838]], "relaxed_in": "r²SCAN+U (U = 2.5 eV on Fe)", "starting_structure": "a calculated one from the Open Quantum Materials Database"}, "values": {"formation_energy_with_its_atom_put_in_its_element_eV": 1.42, "element_as": "Fe's fitted energy", "change_of_net_moment_muB": -2.0}, "ground_state": {"method": "r²SCAN+U", "program": "dft", "energy_above_hull_meV_per_atom": 49, "magnetic_order": "ferromagnetic", "kind_of_order_is_decided_in_this_method": false}, "notes_on_the_results": {"notes": ["Another defect let the crystal relax to a form that is 7 meV per atom lower, so the crystal is unstable at 0 K, and these numbers are for the undistorted form.", "Relaxing moves the nearest atoms: 4 F by 0.53 Å outwards. The distances that shorten by 0.4 Å or more, to under 3.6 Å, are 4 F–Fe from 3.23 to 1.98 Å, 8 F–F from 3.24 to 2.57 Å and 4 F–F from 4.26 to 3.60 Å. Further out, 2 Fe move by 0.6 Å.", "The crystal's gap in r²SCAN+U is 3.68 eV, and the vacancy leaves 6.0 empty states in it, about 1.6 eV above the valence band, and 4.0 empty states in it, about 2.2 eV above the valence band. Its filled levels lie up to about 0.1 eV above the valence band.", "If Fe's charge in the crystal is +2, as was assumed, its vacancy leaves two holes. A U can hold them on single atoms, so relaxations were started with them on chosen atoms, and with none chosen. In the lowest, they go mainly to 2 Fe at 4.3 Å from the empty site. The moment within those atoms' spheres is 4.1 μB, against 3.4 in the crystal. Every start ended in that state. No start put a lone hole on a single anion. Other placements may be lower.", "A learned potential (PET-OMat) gave DFT its first guess. It also pushed the atoms around this vacancy to look for other minima, and the lowest that it reached in that way led DFT to the same energy as another starting structure. Three further starting structures for DFT had a new bond between two of the vacancy's anions, or one anion moved into the empty site. Those gave no clearly lower form.", "The remaining notes are on the crystal's structure and ground state.", "The magnetic order is undecided, since the lowest states are too close to rank with confidence."]}, "run_times": {"this_property": ["The learned potential PET-OMat, relaxations of a supercell with a vacancy (71 atoms, 1 defect position): 88 s on 16 vCPUs (Intel Xeon).", "r²SCAN+U relaxation in a fixed cell, 16 runs (6 k-points, spin-polarised): from 45 s (71 atoms, 5 steps) to 13 min (71 atoms, 29 steps) on 16 vCPUs, summing to 66 min.", "r²SCAN+U single point, 2 runs (18 atoms, spin-polarised): 21 s (24 k-points) and 41 s (72 k-points) on 4 vCPUs (AMD EPYC).", "r²SCAN+U single point (71 atoms, 18 k-points, spin-polarised): 59 s on 16 vCPUs (AMD EPYC).", "Together these used 18 vCPU-hours.", "Its runs, timed or not, include those on the perfect crystal, but not any shared ones behind its element's energy."]}}